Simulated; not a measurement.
{"formula": "Ba4Y2Fe2O11", "space_group": "Pmc2_1", "property": "band gap and magnetic moments under pressure", "method": {"name": "r²SCAN+U (U = 2.5 eV on Fe), from cells of slightly less and more volume with the shape and atoms relaxed, at 0 K", "program": "dft", "known_error": "In our tests of r²SCAN on nine mostly stiff crystals without moments, the gap's dE/d ln V was on average 1.0 eV from the measured one and its dE/dP 7 meV per GPa, though a soft crystal's error per GPa can be many times that, and those tests say nothing of a magnet's slopes."}, "notes": ["The remaining notes are on the crystal's structure and ground state.", "In our tests on oxides, the gap in r²SCAN with a U missed measured ones by 0.5 eV on average, and was about as often too wide as too narrow.", "r²SCAN+U can choose the wrong magnetic order, or give one to a crystal that really has none."], "structure": {"cell": {"a": 8.117, "b": 12.127, "c": 6.06}, "sites": [["Ba", "4c", 0.2276, 0.1071, 0], ["Ba", "4c", 0.2378, 0.3685, 0.4735], ["Y", "2a", 0, 0.3738, 0.9747], ["Y", "2b", 0.5, 0.1253, 0.502], ["Fe", "2a", 0, 0.1379, 0.485], ["Fe", "2b", 0.5, 0.3408, 0.9761], ["O", "2a", 0, 0.0199, 0.2951], ["O", "2a", 0, 0.2364, 0.729], ["O", "2a", 0, 0.2534, 0.2499], ["O", "2a", 0, 0.4873, 0.698], ["O", "2b", 0.5, 0.0198, 0.7909], ["O", "2b", 0.5, 0.2529, 0.2154], ["O", "2b", 0.5, 0.2912, 0.6982], ["O", "4c", 0.2276, 0.1286, 0.5083], ["O", "4c", 0.2929, 0.3939, 0.9911]], "relaxed_in": "r²SCAN+U (U = 2.5 eV on Fe)", "starting_structure": "a measured one from the Crystallography Open Database"}, "values": {"gap_slope_with_pressure_meV_per_GPa": -24.4, "gap_slope_with_log_volume_eV": 2.44, "least_direct_gap_slope_with_log_volume_eV": -1.61, "log_moment_slope_with_log_volume": 0.16, "hydrostatic_bulk_modulus_GPa": 99.9}, "ground_state": {"method": "r²SCAN+U", "program": "dft", "energy_above_hull_meV_per_atom": 12, "band_gap_eV": 0.66, "magnetic_order": "ferrimagnetic"}, "notes_on_the_results": {"notes": ["With 2% less and more volume (steps of 0.02 in ln V), and the shape and atoms relaxed, in the same magnetic order, the pressure changes by +2.09 and −1.91 GPa, which is a bulk modulus of 99.9 GPa. Each 1% of volume changes a by 0.24%, b by 0.44% and c by 0.32%.", "The r²SCAN+U gap changes by −51 meV when squeezed and by +47 meV when stretched, so dE/d ln V is 2.44 eV and dE/dP is −24.4 meV per GPa.", "The least direct gap changes by +35 meV when squeezed and by −30 meV when stretched, so its dE/d ln V is −1.61 eV and its dE/dP is 16.1 meV per GPa.", "The integral of the spin density's size, which is 0.45 μB per atom, changes by −0.32% when squeezed and by +0.33% when stretched, so d ln m/d ln V is 0.16."]}, "run_times": {"this_property": ["r²SCAN+U relaxation in a fixed cell, 6 runs (38 atoms, 72 k-points, spin-polarised): from 3.2 min (4 steps) to 4.4 min (6 steps) on 16 vCPUs (AMD EPYC), summing to 23 min.", "r²SCAN+U single point with band energies, 3 runs (38 atoms, 72 k-points, bands at 37 k-points, spin-polarised): 1.7 to 2.3 min each on 16 vCPUs (AMD EPYC), summing to 6.0 min.", "Together these used 7.7 vCPU-hours."]}}